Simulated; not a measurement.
{"formula": "GdFeON", "space_group": "Pca2_1", "property": "orbital make-up of the electronic states", "method": {"name": "r²SCAN, with Löwdin's projections of the states", "program": "our DFT code", "known_error": "In our tests on 61 crystals, our DFT code and VASP agreed within 0.05 eV on a centre and 1 point on a share nine times in ten, but another choice of orbitals often changes a share by 10 to 60% of itself, and typically moves a centre by 0.1 eV, or by 0.3 for an early metal's d and 0.7 for a metal's p."}, "notes": ["Our DFT code projects the states on free atoms' orbitals, made orthogonal by Löwdin's method, and our own script averages over energy, so counts and shares are approximate.", "A shell's centre is the mean energy of the middle 80% of its filled states, over all its element's atoms, and its marks are the means around their 10% and 90% points. Its count includes its share of the bonds, so a formally empty shell has one too.", "What a shell has below the lowest energy that is counted, as in the 2s bands of N, O and F, is left out, so its count can be short.", "r²SCAN puts Gd's filled 4f states about 3 eV too high, and its empty ones too low.", "Energies are from the valence-band top, and states are counted down to −12 eV. A shell may have gaps between its marks, so its centre is a mean and needn't be a level. Weight in a distant band can pull a mark far out, and the centre too.", "The shares of the highest filled and the lowest empty state are means over any states that are degenerate with them. Those within 0.3 eV can differ, since a flatter band nearby can outweigh that state.", "The rest of the states lies in shells that aren't named, such as most elements' outer s, or in no orbital, as between the atoms. Most metals' empty p shells aren't projected on, so their neighbours' counts and shares take in part of that weight.", "The d shell of Gd is wide enough to take in part of the neighbours' states, so its weight in the filled states can be too high.", "These states are calculated without spin–orbit coupling, which would split Gd 4f.", "The remaining notes are on the crystal's structure and ground state.", "r²SCAN can choose the wrong magnetic order, or give one to a crystal that really has none."], "caution": "The crystal's structure or ground state is in some doubt; see the notes after the results.", "values": {"filled_shells": {"Gd 5d": {"electrons_per_atom": 1.3, "centre_eV": -3.97, "lower_mark_eV": -5.2, "upper_mark_eV": -1.3}, "Gd 4f": {"electrons_per_atom": 7.1, "centre_eV": -4.07, "lower_mark_eV": -4.6, "upper_mark_eV": -3.4}, "Fe 3d": {"electrons_per_atom": 6.3, "centre_eV": -2.76, "lower_mark_eV": -5.2, "upper_mark_eV": -0.5}, "O 2p": {"electrons_per_atom": 4.8, "centre_eV": -3.87, "lower_mark_eV": -5.0, "upper_mark_eV": -2.5}, "N 2p": {"electrons_per_atom": 4.3, "centre_eV": -3.67, "lower_mark_eV": -5.6, "upper_mark_eV": -0.8}}, "shares_within_0.3_eV_of_the_valence_band_top_percent": {"Fe 3d": 54, "N 2p": 27, "Gd 5d": 6, "O 2p": 2, "Gd 4f": 1, "the rest": 11}, "shares_within_0.3_eV_of_the_conduction_band_bottom_percent": {"Fe 3d": 74, "Gd 5d": 9, "N 2p": 6, "Gd 4f": 1, "O 2p": 1, "the rest": 8}, "shares_of_the_highest_filled_state_percent": {"Fe 3d": 52, "N 2p": 28, "Gd 5d": 6, "O 2p": 3, "Gd 4f": 1, "the rest": 11}, "shares_of_the_lowest_empty_state_percent": {"Fe 3d": 78, "Gd 5d": 10, "N 2p": 2, "Gd 4f": 2, "O 2p": 1, "the rest": 8}}, "structure": {"cell": {"a": 5.567, "b": 7.725, "c": 5.453}, "sites": [["Gd", "4a", 0.0239, 0.1467, 0], ["Fe", "4a", 0.0993, 0.468, 0.3835], ["O", "4a", 0.2503, 0.9815, 0.7559], ["N", "4a", 0.1196, 0.3871, 0.718]], "relaxed_in": "r²SCAN", "starting_structure": "a calculated one from the Open Quantum Materials Database"}, "ground_state": {"method": "r²SCAN", "program": "our DFT code", "energy_above_hull_meV_per_atom": 93, "magnetic_order": "antiferromagnetic", "kind_of_order_is_decided_in_this_method": false}, "notes_on_the_results": {"notes": ["The remaining notes are on the crystal's structure and ground state.", "The magnetic order is undecided, since the lowest states are too close to rank with confidence.", "The gap depends on the order: in r²SCAN and on the same k-points, another state, with a net moment of 3.5 μB per formula unit, has a gap that is 0.17 eV narrower.", "A non-collinear magnetic order, of which none was calculated, is likely to be lower.", "Without a U, the gap in r²SCAN of a compound with moments on an open d shell can be several times too narrow."]}, "run_times": {"this_property": ["Our DFT code, r²SCAN single point with density of states (16 atoms, 100 k-points, 700-point k-mesh for the density of states, spin-polarised): 5.1 min on 16 vCPUs (Intel Xeon)."]}}